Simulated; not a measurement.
{"formula": "ZnBeS2", "space_group": "P-4m2", "property": "infrared spectrum", "method": {"name": "r²SCAN, from the harmonic vibrations at Γ and the Born charges", "program": "dft", "known_error": "In our tests of r²SCAN on 200 measured infrared and Raman lines of 41 crystals, half of the frequencies were within 1.6% and nine in ten within 7%, soft ones worst, but no intensity was compared with a measurement."}, "notes": ["By symmetry, the optical modes are A1, seen in Raman spectra alone; and 2B2 + 3E, seen in both Raman and infrared spectra.", "Only a few kinds of bond are examined in naming a mode's motion, so it may also stretch others.", "The lines are at their harmonic, transverse frequencies. Stability away from Γ wasn't calculated. Intensities are areas, averaged over directions and for a mole of the formula as it's written. A relative one has the largest as 100, and is null where symmetry forbids the line. Brackets give the direction of the field that is absorbed. Only the main shares of the kinetic energy are given.", "The remaining notes are on the crystal's structure and ground state.", "The gap in r²SCAN is typically 20 to 30% too narrow, by our tests."], "values": {"infrared_active_lines": 5, "strongest_line_cm-1": 474, "its_intensity_km_per_mol": 1080, "total_intensity_km_per_mol": 1826, "highest_polar_longitudinal_frequency_cm-1": 613, "lines": [{"frequency_cm-1": 151, "symmetry": "E (⊥ c)", "relative_intensity": 3, "raman_active": true, "kinetic_energy": "S 50%, Zn 36%"}, {"frequency_cm-1": 279, "symmetry": "B2 (∥ c)", "relative_intensity": 16, "raman_active": true, "kinetic_energy": "Zn 52%, S 46%"}, {"frequency_cm-1": 319, "symmetry": "E (⊥ c)", "relative_intensity": 14, "raman_active": true, "kinetic_energy": "S 83%, Zn 17%"}, {"frequency_cm-1": 353, "symmetry": "A1", "relative_intensity": null, "raman_active": true, "kinetic_energy": "S 100%"}, {"frequency_cm-1": 474, "symmetry": "E (⊥ c)", "relative_intensity": 100, "raman_active": true, "kinetic_energy": "Be 80%, S 20%", "motion": "stretches Be–S"}, {"frequency_cm-1": 562, "symmetry": "B2 (∥ c)", "relative_intensity": 36, "raman_active": true, "kinetic_energy": "Be 91%", "motion": "stretches Be–S"}]}, "structure": {"cell": {"a": 3.608, "c": 5.189}, "sites": [["Zn", "1a", 0, 0, 0], ["Be", "1c", 0.5, 0.5, 0.5], ["S", "2g", 0, 0.5, 0.2772]], "relaxed_in": "r²SCAN", "starting_structure": "a calculated one from the Open Quantum Materials Database"}, "ground_state": {"method": "r²SCAN", "program": "dft", "energy_above_hull_meV_per_atom": 32, "magnetic_order": "none"}, "notes_on_the_results": {"notes": ["The Born charges, as means over directions and each element's atoms, are 1.90 for Zn, 1.79 for Be and −1.85 for S."]}, "run_times": {"this_property": ["r²SCAN DFPT Γ-point phonons, permittivity and Born charges with their ground state (4 atoms, 150 k-points, further k-points of its own for the field's response): 21 s on 4 vCPUs (Intel Xeon)."]}}